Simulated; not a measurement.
{"formula": "Ba2AgIn", "space_group": "P4/mmm", "property": "orbital make-up of the electronic states", "method": {"name": "r²SCAN, with Löwdin's projections of the states", "program": "our DFT code", "known_error": "In our tests on 61 crystals, our DFT code and VASP agreed within 0.05 eV on a centre and 1 point on a share nine times in ten, but another choice of orbitals often changes a share by 10 to 60% of itself, and typically moves a centre by 0.1 eV, or by 0.3 for an early metal's d and 0.7 for a metal's p."}, "notes": ["Our DFT code projects the states on free atoms' orbitals, made orthogonal by Löwdin's method, and our own script averages over energy, so counts and shares are approximate.", "A shell's centre is the mean energy of the middle 80% of its filled states, over all its element's atoms, and its marks are the means around their 10% and 90% points. Its count includes its share of the bonds, so a formally empty shell has one too.", "Energies are from the Fermi level, and states are counted down to −12 eV, or −17 for Ba 5p, In 5s and In 5p. A shell may have gaps between its marks, so its centre is a mean and needn't be a level. Weight in a distant band can pull a mark far out, and the centre too.", "Densities of states are of both spins, and are converged to about 5%, except beside narrow peaks and in dips. Those at the Fermi level are averaged over about 0.1 eV, so beside a steep edge they take in its tail.", "The rest of the states lies in shells that aren't named, such as most elements' outer s, or in no orbital, as between the atoms. Most metals' empty p shells aren't projected on, so their neighbours' counts and shares take in part of that weight.", "The empty d shell of Ba is projected on for the shares, and not for the counts.", "The d shell of Ba is wide enough to take in part of the neighbours' states, so its weight at the Fermi level can be too high.", "These states are calculated without spin–orbit coupling, which would split Ba 5p and In 5p."], "structure": {"cell": {"a": 6.019, "c": 4.04}, "sites": [["Ba", "2e", 0, 0.5, 0.5], ["Ag", "1a", 0, 0, 0], ["In", "1c", 0.5, 0.5, 0]], "relaxed_in": "r²SCAN", "starting_structure": "a calculated one from the Alexandria database"}, "values": {"filled_shells": {"Ba 5p": {"electrons_per_atom": 6.0, "centre_eV": -14.14, "lower_mark_eV": -14.5, "upper_mark_eV": -13.9}, "Ag 4d": {"electrons_per_atom": 9.9, "centre_eV": -4.59, "lower_mark_eV": -4.7, "upper_mark_eV": -4.5}, "In 5s": {"electrons_per_atom": 1.7, "centre_eV": -5.0, "lower_mark_eV": -5.7, "upper_mark_eV": -3.5}, "In 5p": {"electrons_per_atom": 3.0, "centre_eV": -0.89, "lower_mark_eV": -4.6, "upper_mark_eV": -0.2}}, "states_at_the_fermi_level_per_eV_per_atom": 0.57, "mean_states_per_eV_per_atom_in_ranges_from_the_fermi_level": {"−1.5 to 0 eV": 0.64, "−0.3 to 0 eV": 0.59, "0 to 0.3 eV": 0.66, "0 to 1.5 eV": 0.69}, "shares_at_the_fermi_level_percent": {"Ba 5d": 41, "In 5p": 40, "In 5s": 2, "Ag 4d": 1, "the rest": 15}, "states_at_the_fermi_level_per_eV_per_atom_of_its_element": {"Ba 5d": 0.47, "Ag 4d": 0.031, "In 5s": 0.04, "In 5p": 0.92}}, "ground_state": {"method": "r²SCAN", "program": "our DFT code", "energy_above_hull_meV_per_atom": 51, "magnetic_order": "none"}, "notes_on_the_results": {"notes": ["Within 1.5 eV of the Fermi level the density of states, per eV and atom and averaged over about 0.1 eV, is highest (1.05) at +1.00 eV. It stays above half of that from −1.03 to +1.23 eV. Within 1.5 eV of the Fermi level it is lowest (0.23) at the lower end of that range.", "The remaining notes are on the crystal's structure and ground state.", "Another structure of this formula, one from Alexandria in space group P2_1/m, lies 20 meV per atom below the crystal."]}, "run_times": {"this_property": ["Our DFT code, r²SCAN single point with density of states, 2 runs (4 atoms, 324 k-points, 1,936-point k-mesh for the density of states): 44 to 45 s each on 4 vCPUs (Intel Xeon).", "Of these, the runs added for the analysis of the shells (methods run: r²SCAN) used 2.9 vCPU-minutes.", "Of these, the runs added for the analysis of the Fermi level (methods run: r²SCAN) used 3.0 vCPU-minutes.", "A calculation may also rest on runs that weren't added for it."]}}